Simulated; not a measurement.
{"formula": "SrMg4AgZn2", "space_group": "R-3m", "property": "electric field gradients and quadrupole couplings", "method": {"name": "r²SCAN", "program": "dft", "known_error": "In our tests on 74 crystals, 83 quadrupole couplings of various elements lay typically 10% from the measured ones, and within 25% four times in five, though small ones can be far off."}, "notes": ["The gradients are for atoms at rest. Vzz is the tensor's principal value of largest size. A coupling is the size of eQVzz/h, for the isotope's tabulated quadrupole moment Q (Stone, IAEA, INDC(NDS)-0833, 2021). A site's number counts its element's sites in the structure's order."], "structure": {"cell": {"a": 4.661, "c": 29.308}, "sites": [["Sr", "3a", 0, 0, 0], ["Mg", "6c", 0, 0, 0.1349], ["Mg", "6c", 0, 0, 0.4095], ["Ag", "3b", 0, 0, 0.5], ["Zn", "6c", 0, 0, 0.2439]], "relaxed_in": "r²SCAN", "starting_structure": "a calculated one from the Alexandria database"}, "values": {"sites": {"Sr": {"Vzz_1e21_V_per_m2": -1.6, "asymmetry": 0.0, "isotope": "87Sr", "quadrupole_coupling_size_MHz": 11.8, "highest_NQR_line_MHz": 1.97}, "Mg1": {"Vzz_1e21_V_per_m2": 0.65, "asymmetry": 0.0, "isotope": "25Mg", "quadrupole_coupling_size_MHz": 3.12, "highest_NQR_line_MHz": 0.936}, "Mg2": {"Vzz_1e21_V_per_m2": 0.44, "asymmetry": 0.0, "isotope": "25Mg", "quadrupole_coupling_size_MHz": 2.13, "highest_NQR_line_MHz": 0.639}, "Ag": {"Vzz_1e21_V_per_m2": 3.02, "asymmetry": 0.0}, "Zn": {"Vzz_1e21_V_per_m2": 1.02, "asymmetry": 0.0, "Vzz_axis": "along c", "isotope": "67Zn", "quadrupole_coupling_size_MHz": 3.01, "highest_NQR_line_MHz": 0.902}}}, "ground_state": {"method": "r²SCAN", "program": "dft", "energy_above_hull_meV_per_atom": 101, "magnetic_order": "none"}, "notes_on_the_results": {"notes": ["At Sr, Mg1, Mg2 and Ag, a coarser mesh of k-points may change the gradient by up to a quarter, or by 0.04 × 10²¹ V/m² where it is small."]}, "run_times": {"this_property": ["r²SCAN single point with electric field gradients, 2 runs (8 atoms): 20 s (1,323 k-points) and 21 s (2,700 k-points) on 16 vCPUs (Intel Xeon)."]}}